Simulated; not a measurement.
{"formula": "YAuZn3", "space_group": "P2_1/m", "property": "orbital make-up of the electronic states", "method": {"name": "r²SCAN, with Löwdin's projections of the states", "program": "our DFT code", "known_error": "In our tests on 61 crystals, our DFT code and VASP agreed within 0.05 eV on a centre and 1 point on a share nine times in ten, but another choice of orbitals often changes a share by 10 to 60% of itself, and typically moves a centre by 0.1 eV, or by 0.3 for an early metal's d and 0.7 for a metal's p."}, "notes": ["Our DFT code projects the states on free atoms' orbitals, made orthogonal by Löwdin's method, and our own script averages over energy, so counts and shares are approximate.", "A shell's centre is the mean energy of the middle 80% of its filled states, over all its element's atoms, and its marks are the means around their 10% and 90% points. Its count includes its share of the bonds, so a formally empty shell has one too.", "In our tests against measurement (in arXiv:1505.05245 and arXiv:2007.11150), r²SCAN put the d states of Zn and Cd 1.6 to 3.2 eV too high.", "Energies are from the Fermi level, and states are counted down to −12 eV, or −17 for Y 4d and Zn 3d. A shell may have gaps between its marks, so its centre is a mean and needn't be a level. Weight in a distant band can pull a mark far out, and the centre too.", "Densities of states are of both spins, and are converged to about 5%, except beside narrow peaks and in dips. Those at the Fermi level are averaged over about 0.1 eV, so beside a steep edge they take in its tail.", "The d shell of Y is wide enough to take in part of the neighbours' states, so its weight in the filled states and at the Fermi level can be too high.", "These states are calculated without spin–orbit coupling, which would split Au 5d."], "caution": "Some of these results are doubtful; see the notes after them.", "values": {"filled_shells": {"Y 4d": {"electrons_per_atom": 2.6, "centre_eV": -2.65, "lower_mark_eV": -6.7, "upper_mark_eV": -0.3}, "Au 5d": {"electrons_per_atom": 9.6, "centre_eV": -5.26, "lower_mark_eV": -6.6, "upper_mark_eV": -4.2}, "Zn 3d": {"electrons_per_atom": 10.0, "centre_eV": -7.65, "lower_mark_eV": -8.1, "upper_mark_eV": -7.0}}, "states_at_the_fermi_level_per_eV_per_atom": 0.38, "mean_states_per_eV_per_atom_in_ranges_from_the_fermi_level": {"−1.5 to 0 eV": 0.38, "−0.3 to 0 eV": 0.36, "0 to 0.3 eV": 0.38, "0 to 1.5 eV": 0.42}, "shares_at_the_fermi_level_percent": {"Y 4d": 42, "Au 5d": 3, "Zn 3d": 1, "the rest": 53}, "states_at_the_fermi_level_per_eV_per_atom_of_its_element": {"Y 4d": 0.8, "Au 5d": 0.065, "Zn 3d": 0.008}}, "structure": {"cell": {"a": 5.628, "b": 5.309, "c": 5.992, "beta": 91.44}, "sites": [["Y", "2e", 0.1576, 0.25, 0.1635], ["Au", "2e", 0.6493, 0.25, 0.9539], ["Zn", "2e", 0.9431, 0.25, 0.6151], ["Zn", "4f", 0.3436, 0.0044, 0.6607]], "relaxed_in": "r²SCAN", "starting_structure": "a calculated one from the Alexandria database"}, "ground_state": {"method": "r²SCAN", "program": "our DFT code", "energy_above_hull_meV_per_atom": 39, "magnetic_order": "none"}, "notes_on_the_results": {"notes": ["Within 1.5 eV of the Fermi level the density of states, per eV and atom and averaged over about 0.1 eV, is highest (0.62) at +1.10 eV. Within 1.5 eV of the Fermi level it is lowest (0.27) at +0.85 eV.", "The rest of the states lies in shells that aren't named, such as most elements' outer s, or in no orbital, as between the atoms. At the Fermi level it is so large that the named shells are a poor description. Most metals' empty p shells aren't projected on, so their neighbours' counts and shares take in part of that weight."]}, "run_times": {"this_property": ["Our DFT code, r²SCAN single point with density of states (10 atoms, 294 k-points, 1,716-point k-mesh for the density of states): 29 s on 16 vCPUs (AMD EPYC)."]}}